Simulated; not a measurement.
{"formula": "SrGdCuTe3", "space_group": "Cmcm", "property": "band gap", "method": {"name": "HSE06, without phonons or spin–orbit coupling, but for the values that name the coupling", "program": "dft", "known_error": "In our tests on 80 compounds of Cu or Ag, HSE06 missed the measured gap by 0.35 eV on average, and was usually too narrow."}, "notes": ["That is with the moments along c, and is only an estimate, since a magnet's band edges may be other states in the two methods.", "Coordinates of k are in the reciprocal axes of the conventional cell.", "The remaining notes are on the crystal's structure and ground state.", "r²SCAN+rVV10 can choose the wrong magnetic order, or give one to a crystal that really has none."], "caution": "The crystal's structure or ground state is in some doubt; see the notes after the results.", "values": {"band_gap_eV": 1.18, "gap_type": "indirect", "valence_top_at": "Γ", "conduction_bottom_at": "zone-boundary point k = (0, 1, 0)", "least_direct_gap_eV": 1.48, "least_direct_gap_at": "zone-boundary point k = (0, 1, 0)", "band_gap_with_spin_orbit_eV": 0.96}, "structure": {"cell": {"a": 4.342, "b": 14.437, "c": 11.381}, "sites": [["Sr", "4c", 0, 0.2465, 0.25], ["Gd", "4a", 0, 0, 0], ["Cu", "4c", 0, 0.5293, 0.25], ["Te", "4c", 0, 0.9213, 0.25], ["Te", "8f", 0, 0.3582, 0.5681]], "relaxed_in": "r²SCAN+rVV10", "starting_structure": "a calculated one from the Alexandria database"}, "ground_state": {"method": "r²SCAN+rVV10", "program": "dft", "energy_above_hull_meV_per_atom": 0, "band_gap_eV": 0.86, "band_gap_with_spin_orbit_eV": 0.63, "magnetic_order": "antiferromagnetic", "kind_of_order_is_decided_in_this_method": false}, "notes_on_the_results": {"notes": ["The gap with spin–orbit coupling is HSE06's, less the 0.22 eV that the coupling takes from the gap in r²SCAN+rVV10 on this structure.", "The remaining notes are on the crystal's structure and ground state.", "The magnetic order is undecided, since the lowest states are too close to rank with confidence.", "The gap depends on the order: in r²SCAN+rVV10 and on the same k-points, another state, with a net moment of 7.0 μB per formula unit, has a gap that is 0.24 eV narrower."]}, "run_times": {"this_property": ["HSE06 single point with band energies (12 atoms, 24 k-points, bands at 3 k-points, spin-polarised): 49 s on 16 vCPUs (AMD EPYC).", "PBEsol+U single point (12 atoms, 10 k-points, spin-polarised): 16 s on 4 vCPUs (Intel Xeon).", "HSE06 single point (12 atoms, 24 k-points, spin-polarised): 42 s on 16 vCPUs (AMD EPYC).", "Together these used 25 vCPU-minutes."]}}